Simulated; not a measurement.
{"formula": "Lu2ZrO5", "space_group": "Cmcm", "property": "point defect", "of": {"defect": "Nb on Zr's site"}, "method": {"name": "DD-RSH-CAM supercell at one k-point, with the atoms held where r²SCAN left them after a search in PBEsol, and corrected for its size", "program": "VASP 6.6.1, with our DFT code for the band gap and the permittivities, and pydefect 0.10.1 for the correction", "known_error": "Seventeen donors' levels were 0.19 eV from measured ones on average, but the six deeper than 0.1 eV were 0.4 off and the worst 1.7."}, "notes": ["Charges from +1 to −3 were calculated, in a supercell of 80 atoms whose images lie 10.8 Å apart. There, at one mean-value k-point, away from Γ, VASP relaxed 22 defect structures with PBEsol, and then, with r²SCAN, the best at each charge that the defect held. A relaxation stops, often at its first step in the second functional, once it is predicted to gain under 4 meV more in the first or 8 meV in the second, and that gain is counted. One that runs out of steps may have up to 50 meV left. The size correction (after Kumagai and Oba) uses a static permittivity of 9.3 to 15.4 by axis.", "VASP then ran DD-RSH-CAM on five of the defect's structures and on the perfect cell, with the atoms held. Those are the states that were stable in r²SCAN or might become so, with any other spin that lay lowest in PBEsol but that neither of the two could hold, and the hybrid hasn't tested any other charge. The valence-band top is the perfect cell's highest level, moved by r²SCAN's step from its k-point to the true top, and the gap of 7.4 eV is DD-RSH-CAM's by our DFT code. DD-RSH-CAM's share of exact exchange falls from 100% at short range to 27% at long range, which is the inverse of the crystal's electronic permittivity, and is half way between at 0.3 Å. Where a band edge is made of d levels whose shell isn't full, DD-RSH-CAM's gap can be far too wide: by 1 to 3 eV in the monoxides from MnO to NiO (Liu et al., 2020, J. Phys.: Condens. Matter 32, 015502). In our tests it is 0.7 eV too wide in TiO₂, whose shell is empty, and in LiCoO₂, whose cobalt has no moment, it is 6.5 eV where HSE06 gives 4.2.", "Each charge's spin was chosen at a k-point that splits degenerate levels, and in PBEsol unless another came close there, so a higher one may be the true one. Only the nearest neighbours are listed, so longer bonds may be left out.", "The remaining notes are on the crystal's structure and ground state.", "The gap in r²SCAN is typically 20 to 30% too narrow, by our tests."], "caution": "Some of these results are doubtful; see the notes after them.", "values": {"host_band_gap_eV": 7.36, "stable_charges": [1, 0, -1, -3], "transition_levels": [{"charges": "+1/0", "above_valence_band_eV": 4.91, "below_conduction_band_eV": 2.45}, {"charges": "0/-1", "above_valence_band_eV": 5.92, "below_conduction_band_eV": 1.44}, {"charges": "-1/-3", "above_valence_band_eV": 7.24, "below_conduction_band_eV": 0.12}]}, "structure": {"cell": {"a": 4.059, "b": 10.937, "c": 10.772}, "sites": [["Lu", "8f", 0, 0.1397, 0.0641], ["Zr", "4c", 0, 0.8201, 0.25], ["O", "4c", 0, 0.2556, 0.25], ["O", "8f", 0, 0.0481, 0.6182], ["O", "8f", 0, 0.2948, 0.5828]], "relaxed_in": "r²SCAN", "starting_structure": "a calculated one, made by putting other elements into a structure from the Materials Project or the Crystallography Open Database and relaxing it with the learned potential PET-OMat"}, "ground_state": {"method": "r²SCAN", "program": "our DFT code", "energy_above_hull_meV_per_atom": 37, "magnetic_order": "none"}, "notes_on_the_results": {"notes": ["As the Fermi level rises through the gap, the defect's charge goes from +1 to 0, then −1, then −3. (+1/0) lies 4.91 eV above the valence-band top and 2.45 eV below the conduction-band bottom. (0/−1) lies 5.92 eV above the valence-band top and 1.44 eV below the conduction-band bottom. (−1/−3) lies 7.24 eV above the valence-band top and 0.12 eV below the conduction-band bottom. It takes more than one electron at once (negative U), and there the charge −2 lies 0.32 eV higher.", "Counting from the valence-band top, the study from r²SCAN's energies, in HSE06's gap of 5.8 eV, has (+1/0) at 4.08 eV; (0/−1) at 4.87 eV; (−1/−3) at 5.68 eV. That puts (+1/0) 1.72 eV, (0/−1) 0.93 eV and (−1/−3) 0.12 eV below HSE06's conduction-band bottom.", "At a charge of +1, it has 6 O at 1.93 to 2.13 Å, where Zr had 6 O at 2.02 to 2.20 Å. At a charge of 0, with one unpaired electron and 92% of the atoms' spin on one Nb, it has 6 O at 1.99 to 2.17 Å, where Zr had 6 O at 2.02 to 2.20 Å. At a charge of −1, with two unpaired electrons and 93% of the atoms' spin on one Nb, it has 6 O at 2.08 to 2.30 Å, where Zr had 6 O at 2.02 to 2.20 Å. At a charge of −3, with two unpaired electrons and 87% of the atoms' spin on one Nb, it has 5 O at 2.08 to 2.37 Å, where Zr had 6 O at 2.02 to 2.20 Å (of which 1 O is now 3.03 Å away), and lies 0.6 Å off the site, and one O atom has moved 0.7 Å off its site.", "Where Nb has a partly filled d or f shell, its levels are less sure, since its structures and spins come from semilocal functionals, and a hybrid too can misplace such a shell. That near the conduction-band bottom, and at so high a charge, (−1/−3) may not lie in the gap at all, given the error of the correction for the cell's size.", "In r²SCAN another spin lay about as low at a charge of −3. The hybrid may not have been run with that spin, so such a charge may be more stable than it seems here.", "In the study in r²SCAN, the last electron at a charge of −3 is bound hardly more deeply, if at all, than one that traps itself in the perfect crystal, which gains 0.21 eV with its self-interaction avoided. So it may belong or pass to the host, and that charge may not be stable."]}, "run_times": {"this_property": ["Our DFT code, r²SCAN DFPT permittivity and Born charges with their ground state (16 atoms, 48 k-points, further k-points of its own for the field's response): 57 s on 4 vCPUs (AMD EPYC 7R43).", "Our DFT code, RPA@r²SCAN dielectric matrix at one q-point with its ground state (16 atoms, 3 k-points, 998 empty bands, 150 eV screening cutoff): 23 s on 16 vCPUs (Intel Xeon).", "Our DFT code, DD-RSH-CAM single point (16 atoms, 24 k-points): 35 s on 16 vCPUs (AMD EPYC).", "Our DFT code, DD-RSH-CAM's screened stand-in single point with band energies (16 atoms, 24 k-points, bands at 3 k-points): 1.7 min on 16 vCPUs (AMD EPYC).", "Our DFT code, r²SCAN single point (16 atoms, 48 k-points): 6 s on 4 vCPUs (AMD EPYC 9R45).", "Our DFT code, HSE06 single point with band energies (16 atoms, 24 k-points, bands at 3 k-points): 78 s on 16 vCPUs (AMD EPYC).", "Our DFT code, r²SCAN single point with band energies (16 atoms, 96 k-points, bands at 4 k-points): 17 s on 4 vCPUs (AMD EPYC).", "Our DFT code, r²SCAN DFPT Γ-point phonons, permittivity and Born charges with their ground state (16 atoms, 48 k-points, further k-points of its own for the field's response): 3.4 min on 4 vCPUs (Intel Xeon Platinum 8488C).", "pydefect, finite-size charge corrections, 29 runs: 2 to 3 s each on 4 vCPUs (AMD EPYC), summing to 74 s.", "Its runs, timed or not, include those on the perfect crystal, and the semilocal search for the defect's structures."]}}